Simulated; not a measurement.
{"formula": "AlP2O6F", "space_group": "C2/c", "property": "band gap under pressure", "method": {"name": "r²SCAN, from cells of slightly less and more volume with the shape and atoms relaxed, at 0 K", "program": "dft", "known_error": "In our tests of r²SCAN on nine mostly stiff crystals without moments, the gap's dE/d ln V was on average 1.0 eV from the measured one and its dE/dP 7 meV per GPa, though a soft crystal's error per GPa can be many times that."}, "notes": ["The remaining notes are on the crystal's structure and ground state.", "The gap in r²SCAN is typically 20 to 30% too narrow, by our tests."], "caution": "Some of these results are doubtful; see the notes after them.", "structure": {"cell": {"a": 10.874, "b": 11.795, "c": 4.139, "beta": 111.33}, "sites": [["Al", "4e", 0, 0.231, 0.25], ["P", "8f", 0.237, 0.4183, 0.5657], ["O", "8f", 0.1257, 0.1187, 0.366], ["O", "8f", 0.1282, 0.3412, 0.3722], ["O", "8f", 0.2168, 0.4562, 0.9073], ["F", "4e", 0, 0.7678, 0.25]], "relaxed_in": "r²SCAN", "starting_structure": "a calculated one from the Alexandria database"}, "values": {"gap_slope_with_pressure_meV_per_GPa": null, "gap_slope_with_log_volume_eV": null, "least_direct_gap_slope_with_log_volume_eV": null, "hydrostatic_bulk_modulus_GPa": null}, "ground_state": {"method": "r²SCAN", "program": "dft", "energy_above_hull_meV_per_atom": 89, "band_gap_eV": 6.54, "magnetic_order": "none"}, "notes_on_the_results": {"notes": ["Under pressure the structure rearranges, with atoms moving by up to 0.14 Å, so the numbers that follow may be far off, and don't count as results. With 2% less and more volume (steps of 0.02 in ln V), and the shape and atoms relaxed, the pressure changes by +1.16 and −1.08 GPa, which is a bulk modulus of 55.9 GPa. Each 1% of volume changes a by 0.47%, b by 0.43% and c by 0.20%, and the angles too. The r²SCAN gap changes by +126 meV when squeezed and by −132 meV when stretched, so dE/d ln V is −6.45 eV and dE/dP is 115.5 meV per GPa. The least direct gap changes by +68 meV when squeezed and by −74 meV when stretched, so its dE/d ln V is −3.55 eV and its dE/dP is 63.5 meV per GPa.", "A small strain leads to a lower energy, so the structure may be unstable, and these results are for it with its symmetry kept."]}, "run_times": {"this_property": ["r²SCAN relaxation in a fixed cell, 7 runs (20 atoms, 160 k-points): from 16 s (4 steps) to 29 s (5 steps) on 16 vCPUs, summing to 2.7 min.", "r²SCAN single point with band energies, 3 runs (20 atoms, bands at 62 k-points): from 6 s (45 k-points) to 6 s (36 k-points) on 16 vCPUs (AMD EPYC), summing to 18 s.", "Together these used 49 vCPU-minutes."]}}